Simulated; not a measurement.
{"formula": "Zr2Ni2Sn", "space_group": "Cmmm", "property": "Bader charges", "method": {"name": "r²SCAN, with Bader's analysis of the density", "program": "our DFT code", "known_error": "In our tests on over 100 crystals, our DFT code's and VASP's mean charges of an element differed by 0.01 e in the median, and by about 0.3 e at most, in perchlorates, where our DFT code's match a calculation with all the electrons."}, "notes": ["A Bader charge is not an oxidation state: in a salt it's usually smaller, and in an alloy it also counts how the atoms share the space.", "Our own script averages the atoms' charges, and gives any maximum of the density on a bond between two like atoms of a non-metal or metalloid to those atoms.", "Electrons between the atoms, as in an electride, count as an atom's unless the density has a maximum there.", "The values leave out spin–orbit coupling."], "values": {"mean_charges_e": {"Zr": 1.49, "Ni": -1.1, "Sn": -0.77}, "mean_basin_volumes_Å3": {"Zr": 14.8, "Ni": 15.8, "Sn": 26.5}}, "structure": {"cell": {"a": 4.019, "b": 13.147, "c": 3.32}, "sites": [["Zr", "4i", 0, 0.1418, 0], ["Ni", "4j", 0, 0.3034, 0.5], ["Sn", "2c", 0.5, 0, 0.5]], "relaxed_in": "r²SCAN", "starting_structure": "a calculated one from the Alexandria database"}, "ground_state": {"method": "r²SCAN", "program": "our DFT code", "energy_above_hull_meV_per_atom": 70, "magnetic_order": "none"}, "notes_on_the_results": {"notes": ["The remaining notes are on the crystal's structure and ground state.", "Another structure of this formula, one from the Materials Project in space group P4_2/mnm, lies 33 meV per atom below the crystal."]}, "run_times": {"this_property": ["Our DFT code, r²SCAN single point with Bader charges (5 atoms, 960 k-points): 40 s on 4 vCPUs (Intel Xeon)."]}}